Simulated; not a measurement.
{"formula": "BaCaSn2Cl8", "space_group": "P-1", "property": "orbital make-up of the electronic states", "method": {"name": "r²SCAN+rVV10, with Löwdin's projections of the states", "program": "our DFT code", "known_error": "In our tests on 61 crystals, our DFT code and VASP agreed within 0.05 eV on a centre and 1 point on a share nine times in ten, but another choice of orbitals often changes a share by 10 to 60% of itself, and typically moves a centre by 0.1 eV, or by 0.3 for an early metal's d and 0.7 for a metal's p."}, "notes": ["Our DFT code projects the states on free atoms' orbitals, made orthogonal by Löwdin's method, and our own script averages over energy, so counts and shares are approximate.", "A shell's centre is the mean energy of the middle 80% of its filled states, over all its element's atoms, and its marks are the means around their 10% and 90% points. Its count includes its share of the bonds, so a formally empty shell has one too.", "Energies are from the valence-band top, and states are counted down to −17 eV. A shell may have gaps between its marks, so its centre is a mean and needn't be a level. Weight in a distant band can pull a mark far out, and the centre too.", "The shares of the highest filled and the lowest empty state are means over any states that are degenerate with them. Those within 0.3 eV can differ, since a flatter band nearby can outweigh that state.", "The rest of the states lies in shells that aren't named, such as most elements' outer s, or in no orbital, as between the atoms. Most metals' empty p shells aren't projected on, so their neighbours' counts and shares take in part of that weight.", "The empty d shells of Ba and Ca are projected on for the shares, and not for the counts.", "The d shells of Ba and Ca are wide enough to take in part of the neighbours' states, so their weight in the filled states can be too high.", "These states are calculated without spin–orbit coupling, which would split Ba 5p and Sn 5p.", "The remaining notes are on the crystal's structure and ground state.", "The gap of a halide in r²SCAN+rVV10 is typically 25 to 35% too narrow, by our tests."], "structure": {"cell": {"a": 6.07, "b": 6.647, "c": 9.113, "alpha": 88.07, "beta": 90.45, "gamma": 89.39}, "sites": [["Ba", "1a", 0, 0, 0], ["Ca", "1b", 0, 0, 0.5], ["Sn", "2i", 0.5226, 0.4974, 0.2611], ["Cl", "2i", 0.2129, 0.814, 0.279], ["Cl", "2i", 0.2748, 0.8856, 0.7313], ["Cl", "2i", 0.2592, 0.3348, 0.4535], ["Cl", "2i", 0.2622, 0.3765, 0.0539]], "relaxed_in": "r²SCAN+rVV10", "starting_structure": "a calculated one from the Alexandria database"}, "values": {"filled_shells": {"Ba 5p": {"electrons_per_atom": 6.0, "centre_eV": -11.63, "lower_mark_eV": -12.1, "upper_mark_eV": -11.5}, "Sn 5s": {"electrons_per_atom": 1.9, "centre_eV": -4.18, "lower_mark_eV": -7.6, "upper_mark_eV": -0.2}, "Sn 5p": {"electrons_per_atom": 1.4, "centre_eV": null, "lower_mark_eV": null, "upper_mark_eV": -1.2}, "Cl 3p": {"electrons_per_atom": 5.6, "centre_eV": -2.24, "lower_mark_eV": -3.7, "upper_mark_eV": -1.2}}, "shares_within_0.3_eV_of_the_valence_band_top_percent": {"Cl 3p": 57, "Sn 5s": 32, "Sn 5p": 8, "Ca 3d": 1, "Ba 5d": 1, "the rest": 2}, "shares_within_0.3_eV_of_the_conduction_band_bottom_percent": {"Sn 5p": 61, "Cl 3p": 10, "Ba 5d": 6, "Ca 3d": 5, "Sn 5s": 3, "the rest": 16}, "shares_of_the_highest_filled_state_percent": {"Cl 3p": 59, "Sn 5s": 33, "Sn 5p": 5, "Ba 5d": 1, "the rest": 1}, "shares_of_the_lowest_empty_state_percent": {"Sn 5p": 58, "Ba 5d": 9, "Cl 3p": 7, "Ca 3d": 7, "Sn 5s": 2, "the rest": 16}}, "ground_state": {"method": "r²SCAN+rVV10", "program": "our DFT code", "energy_above_hull_meV_per_atom": 68, "magnetic_order": "none"}, "notes_on_the_results": {"notes": ["Part of Sn 5p lies far down, among the s bands, which pull its lower mark down to −14.6 eV, and can pull its centre too, which comes out at −4.69 eV, so neither is given as a value.", "The highest energy at which Ba 5p holds most of the states is −11.49 eV, and the next band begins 5.15 eV above that."]}, "run_times": {"this_property": ["Our DFT code, r²SCAN+rVV10 single point with density of states, 2 runs (12 atoms, 48 k-points, 486-point k-mesh for the density of states): 49 s to 1.8 min each on 16 vCPUs (Intel Xeon).", "Of these, the runs added for the analysis of the shells (methods run: r²SCAN+rVV10) used 13 vCPU-minutes.", "Of these, the runs added for the analysis of the band edges (methods run: r²SCAN+rVV10) used 29 vCPU-minutes.", "A calculation may also rest on runs that weren't added for it."]}}